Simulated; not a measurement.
{"formula": "CsSmGeS4", "space_group": "P2_12_12_1", "property": "second-order optical susceptibility", "method": {"name": "r²SCAN perturbation theory to third order, for the electrons at low frequency with the ions held, on the structure from r²SCAN+rVV10", "program": "Our DFT code, with our own scripts for the figures over directions", "known_error": "In our tests on 17 crystals with gaps over 1.5 eV in r²SCAN, a main entry was typically 15% from the one measured with infrared light and at worst 3 times it, in NaNO₂, and small entries were far rougher."}, "notes": ["The response has local fields but no excitons, and keeps r²SCAN's own gap, which is about 2.8 eV on its k-mesh, though a mesh can miss the band edges.", "d is half of χ⁽²⁾, in Voigt's notation with x, y and z along a, b and c. Symmetry, and Kleinman's at low frequency, gives the entries that aren't listed, and all change sign in the inverted crystal.", "A powder's d is Kurtz and Perry's root mean square over orientations, which ignores phase matching. The largest d is a size, without its sign.", "The tests that give the known error had no compound of Sm.", "The remaining notes are on the crystal's structure and ground state.", "Sm is calculated as trivalent, with its 4f electrons held in the core, so their moment and levels are left out. Its PAW file is pslibrary's, regenerated with an added f projector that was set by agreement with VASP.", "Sm's empty 4f level may really lie below the conduction band, and narrow the gap.", "The gap in r²SCAN+rVV10 is usually too narrow, unless a real 4f level lies inside it."], "values": {"powder_d_pm_per_V": 0.46, "largest_d_with_pump_and_harmonic_polarised_alike_pm_per_V": 0.63, "light_polarised_for_that_d": "at θ = 55° from z and φ = 45° from x", "d_pm_per_V": {"d14": 0.55}, "refractive_indices_for_light_polarised": {"along a": 2.215, "along b": 2.171, "along c": 1.975}, "miller_ratio_pm_per_V": 0.011}, "structure": {"cell": {"a": 6.478, "b": 6.766, "c": 17.681}, "sites": [["Cs", "4a", 0.0069, 0.0087, 0.0314], ["Sm", "4a", 0.2067, 0.0168, 0.7729], ["Ge", "4a", 0.2094, 0.5175, 0.1647], ["S", "4a", 0.0596, 0.0144, 0.4095], ["S", "4a", 0.0613, 0.2443, 0.6447], ["S", "4a", 0.0995, 0.7527, 0.6525], ["S", "4a", 0.106, 0.5763, 0.2818]], "relaxed_in": "r²SCAN+rVV10", "starting_structure": "a calculated one from the Materials Project"}, "ground_state": {"method": "r²SCAN+rVV10", "program": "our DFT code", "energy_above_hull_meV_per_atom": 0, "magnetic_order_without_4f_moments": "none"}, "notes_on_the_results": {"notes": ["Miller's ratio is the powder's d over the cube of the mean linear susceptibility. The run bounds its own numerical error at 0.01 pm/V in an entry of d."]}, "run_times": {"this_property": ["Our DFT code, r²SCAN DFPT Raman tensors and χ⁽²⁾ with their ground state (28 atoms, 32 k-points, 256-point k-mesh for the field's response in a reduced basis): 80 min on 32 vCPUs (Intel Xeon)."]}}